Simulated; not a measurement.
{"formula": "Sr4OI6", "space_group": "P6_3mc", "property": "relaxed structure and formation energy", "method": {"name": "r²SCAN+rVV10", "program": "our DFT code"}, "notes": ["A learned potential took the relaxation's first steps, and DFT finished it. No distortion of lower symmetry was looked for, except any that an order of spins or orbitals brings, so the crystal may be unstable against one.", "The values with spin–orbit coupling rest on a further run, with no atom moved. All the others leave it out. In our tests on six compounds, our DFT code and VASP differed by 0.01 eV per atom on average in the coupling's effect on the formation energy.", "The hull is built from a list of measured and predicted phases of these elements, in the same method. Most of those were relaxed by a learned potential and then loosely by DFT, which in a few left the potential's cell as it was.", "A label such as Sr1 counts that element's sites, in the structure's order.", "The formation energy is relative to fcc Sr (ferromagnetic in r²SCAN+rVV10, unlike the real metal; the moments lower that metal by about 8 meV per Sr atom), O₂ molecules and solid I₂.", "Our list of phases has no other structure of this formula, so none was compared.", "The gap of a halide in r²SCAN+rVV10 is typically 25 to 35% too narrow, by our tests.", "With spin–orbit coupling a gap in r²SCAN+rVV10 is usually too narrow, so it needn't be nearer the real one than the gap without."], "caution": "Some of these results are doubtful; see the notes after them.", "structure": {"cell": {"a": 10.465, "c": 8.068}, "sites": [["Sr", "2b", "1/3", "2/3", 0], ["Sr", "6c", 0.2061, 0.7939, 0.3881], ["O", "2b", "1/3", "2/3", 0.2952], ["I", "6c", 0.1342, 0.8658, 0.01], ["I", "6c", 0.4649, 0.5351, 0.6948]], "relaxed_in": "r²SCAN+rVV10", "before_relaxation": {"source": "a measured one from the Crystallography Open Database", "space_group": "P6_3mc", "cell": {"a": 10.747, "c": 7.868}, "sites": [["Sr", "2b", "1/3", "2/3", 0], ["Sr", "6c", 0.2116, 0.7884, 0.3987], ["O", "2b", "1/3", "2/3", 0.3007], ["I", "6c", 0.1277, 0.8723, 0.016], ["I", "6c", 0.4654, 0.5346, 0.7078]]}}, "values": {"formation_energy_eV_per_atom": -2.19, "energy_above_hull_meV_per_atom": 0, "cohesive_energy_eV_per_atom": 3.95, "band_gap_eV": 4.39, "gap_is_direct": false, "least_direct_gap_eV": 4.47, "density_g_per_cm3": 4.9, "volume_Å3_per_atom": 34.78, "magnetic_order": "none", "formation_energy_with_spin_orbit_eV_per_atom": -2.174, "band_gap_with_spin_orbit_eV": 4.18, "least_direct_gap_with_spin_orbit_eV": 4.27, "dimensions_of_bonding": 3, "is_polar": true, "nearest_neighbours_Å": {"Sr–O": 2.38, "Sr–I": 3.32}, "neighbours": {"Sr1": "1 O at 2.38 Å, 9 I (3 at 3.43, 3 at 3.61 and 3 at 3.98 Å) and 3 Sr at 3.89 Å", "Sr2": "1 O at 2.42 Å and 7 I at 3.32 to 3.56 Å", "O": "4 Sr (1 at 2.38 and 3 at 2.42 Å)", "I1": "4 Sr (1 at 3.32, 2 at 3.43 and 1 at 3.61 Å)", "I2": "6 Sr at 3.41 to 3.98 Å"}, "lowest_mixture_of_other_formulas": [{"formula": "SrI2", "space_group": "Pnma", "share_of_atoms": 0.545, "formation_energy_eV_per_atom": -1.944, "structure_is_from": "the Materials Project"}, {"formula": "Sr2OI2", "space_group": "Ibam", "share_of_atoms": 0.455, "formation_energy_eV_per_atom": -2.426, "structure_is_from": "the Materials Project"}], "energy_above_that_mixture_meV_per_atom": -27}, "measured": ["Measured at 150 K: a = 10.747 Å and c = 7.868 Å (Barker et al., Acta Crystallographica E, 2001; COD 2200256). The relaxed volume is 2.8% smaller. In the measured cell, the relaxed fractional coordinates put every atom within 0.13 Å of its measured place.", "Measured: density 4.94 g/cm³ (hexagonal, X-ray density).", "Measured: density 4.79 g/cm³ (hexagonal, directly measured density).", "Measured: volume 35.77 Å³/atom (150 K, diffraction)."], "notes_on_the_results": {"notes": ["Through its 1 O and 9 I, Sr1 shares faces with 9 Sr, edges with 3 Sr, and corners with 6 Sr. Through its 1 O and 7 I, Sr2 shares faces with 5 Sr, edges with 5 Sr, and corners with 6 Sr.", "The relaxed crystal is itself among the listed phases, one from the Materials Project, and the Materials Project or the COD lists a sample in its space group.", "No moments survive from a start with parallel spins.", "The band gap is indirect, from Γ to a point near k = (0, 0, 0.43). The least direct gap lies at Γ. Here k is in the reciprocal axes of the conventional cell.", "Its band edges weren't searched for again with spin–orbit coupling, so its gap with that may be too wide."], "on_the_method": {"known_error": "On compounds with a large volume per atom in our tests, it missed measured formation enthalpies by 0.06 eV per atom and volumes by 1.7% on average. Its competing phases and elements may have used any of our builds. Put on one zero, their energies agreed within 0.13 meV per atom in nine of ten, but about one magnetic run in fifty ended in another state."}}, "run_times": {"relaxation_and_ground_state": ["Our DFT code, r²SCAN+rVV10 single point, 2 runs (22 atoms): 15 s (80 k-points) and 18 s (3×3×3 k-mesh, spin-polarised) on 16 vCPUs (AMD EPYC).", "Our DFT code, r²SCAN+rVV10 single point (22 atoms, 12 k-points): 14 s on 4 vCPUs (AMD EPYC).", "Our DFT code, r²SCAN+rVV10 relaxation (22 atoms, 3×3×3 k-mesh, 6 steps): 23 s on 16 vCPUs (AMD EPYC).", "Our DFT code, r²SCAN+rVV10 single point with band energies, 3 runs (22 atoms, 3×3×3 k-mesh): from 12 s (bands at 6 k-points) to 35 s (bands at 28 k-points) on 16 vCPUs (AMD EPYC), summing to 77 s.", "Our DFT code, r²SCAN+rVV10+SOC single point with band energies (22 atoms, 12 k-points, bands at 9 k-points): 37 s on 16 vCPUs (AMD EPYC).", "Together these used 46 vCPU-minutes."]}}